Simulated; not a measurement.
{"formula": "CaYPd4In2", "space_group": "P-6m2", "property": "surface energy and work function", "of": {"face": "(1 0 -1 1)", "terminations": ["half a plane of In, with Ca at 0.30 Å beneath it as cut", "half a plane of In, with Y at 0.30 Å beneath it as cut"]}, "method": {"name": "r²SCAN on a slab", "program": "dft", "known_error": "In our r²SCAN tests, work functions were 0.2 eV too low on average and up to 0.7 (37 faces of 16 crystals), and five elements' mean surface energies within 21% of measurement; compounds' are untested."}, "notes": ["The surface stress is rough: in our test on one face of a metal, it went from 0.8 to 1.9 N/m with the mesh and the thickness.", "The cut leaves half of one plane on each side, and a face that ends in a whole plane can have very different values.", "The slab's two sides differ, so its energy and stress are their means, and any pair of numbers is in the order of the terminations.", "The slab is bare and stoichiometric. A learned potential (PET-OMat) chose its cut and starting positions, from which r²SCAN relaxed it, with its middle held. A reconstruction may have been missed, and no other thickness was tried."], "structure": {"cell": {"a": 4.587, "c": 8.969}, "sites": [["Ca", "1a", 0, 0, 0], ["Y", "1d", "1/3", "2/3", 0.5], ["Pd", "2g", 0, 0, 0.3377], ["Pd", "2h", "1/3", "2/3", 0.1735], ["In", "2i", "2/3", "1/3", 0.2503]], "relaxed_in": "r²SCAN", "starting_structure": "a calculated one from the Open Quantum Materials Database", "slab": {"atoms": 48, "thickness_A": 10.9, "surface_cell": {"a": 4.59, "b": 19.62, "gamma": 90.0}}}, "values": {"mean_surface_energy_J_per_m2": 1.2, "work_function_eV": [3.15, 3.24], "mean_tensile_surface_stress_averaged_over_directions_N_per_m": 1.0, "outer_atoms_move_out_from_slab_middle_A": [{"In": -0.19}, {"In": -0.12}]}, "ground_state": {"method": "r²SCAN", "program": "dft", "energy_above_hull_meV_per_atom": 11, "magnetic_order": "none"}, "notes_on_the_results": {"notes": ["The cut breaks 11.1 Pd–In (2.74 to 2.76 Å), 7.8 Ca–In (3.47 Å), 7.8 Y–In (3.47 Å), 6.7 Ca–Pd (3.03 to 3.07 Å), 6.7 Pd–Pd (3.03 Å) and 6.7 Y–Pd (2.93 to 3.02 Å) bonds per nm², for the two new faces together.", "Another cut of this face gives 1.19 J/m², as the mean of its two sides."]}, "run_times": {"this_property": ["The learned potential PET-OMat, first guess at the structure, which DFT may not use (8 atoms): 9 s on 4 vCPUs (AMD EPYC).", "The learned potential PET-OMat, screening and relaxations of candidate slabs, 3 runs (at most 112 atoms): from 74 s (1 face) to 4.2 min (13 faces) on 16 vCPUs (AMD EPYC), summing to 7.3 min.", "r²SCAN relaxation in a fixed cell, 6 runs (cell with vacuum): from 17 s (16 atoms, 64 k-points, 4 steps) to 3.4 min (48 atoms, 16 k-points, 6 steps) on 16 vCPUs (Intel Xeon), summing to 11 min.", "r²SCAN single point, 9 runs: from 29 s (16 atoms, 144 k-points, cell with vacuum) to 2.9 min (48 atoms, 36 k-points, cell with vacuum) on 16 vCPUs, summing to 15 min.", "r²SCAN single point, 3 runs (8 atoms): from 25 s (1,152 k-points) to 3.1 min (1,296 k-points) on 4 vCPUs (Intel Xeon), summing to 5.6 min.", "Together these used 9.4 vCPU-hours.", "These runs were for 6 cuts of its faces together."]}}